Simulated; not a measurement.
{"formula": "Ba3V4O13", "space_group": "C2/c", "property": "permittivity and refractive index", "units": {}, "notes": ["The starting structure is a measured one from the Crystallography Open Database, with 40 atoms in the primitive cell.", "The ground states with a U are in PBE+U (U = 2.4 eV on V).", "A method without structure_from relaxed the crystal itself. Its time sums all of its runs on this crystal, with any search of magnetic orders. A method with structure_from starts from that ground state, whose runs its time leaves out, and so does one with relaxed_again_from, which then relaxes the crystal by its own method. Runs on elements and free atoms, which many crystals share, are mostly left out too. Machines differ, so like runs' times can differ severalfold. K-points are counted before symmetry."], "notes_on_several_methods": [{"methods": ["B3LYP", "HSE06", "HSE06+D3", "HSEsol", "PBE0", "r²SCAN0", "r²SCANh"], "note": "The force constants come from a coarser k-mesh than usual, and are corrected by the change that r²SCAN shows between the two."}], "caution": "Some of these results are doubtful; see the notes after them.", "calculated": {"the local density approximation": [{"method": "LDA", "program": "dft", "structure_from": "LDA", "calculation": "the dielectric response", "qualified_as": {"refractive index": "of the electrons alone, at long wavelengths", "birefringence": "of the electrons alone, at long wavelengths; in size"}, "values": {"static permittivity": 9.92, "electronic permittivity": 3.7, "refractive index": 1.92, "birefringence": 0.0621}, "details": {"static permittivity": "a mean over directions, with 9.22 along a, 10.4 across it in the plane of a and b, and 10.2 normal to that of the calculated C2/c cell", "electronic permittivity": "a mean over directions, with 3.73 along a, 3.8 across it in the plane of a and b, and 3.58 normal to that of the calculated C2/c cell", "refractive index": "a mean over directions, with 1.93 along a, 1.95 across it in the plane of a and b, and 1.89 normal to that of the calculated C2/c cell"}, "vCPU_hours": 0.38, "longest_run": "LDA DFPT Γ-point phonons, permittivity and Born charges with their ground state (40 atoms, 18 k-points, further k-points of its own for the field's response): 85 s on 16 vCPUs (AMD EPYC)"}], "GGAs": [{"method": "BLYP", "program": "dft", "structure_from": "BLYP", "calculation": "the dielectric response", "qualified_as": {"refractive index": "of the electrons alone, at long wavelengths", "birefringence": "of the electrons alone, at long wavelengths; in size"}, "caution": "Some of these results are doubtful; see the notes after them.", "values": {"static permittivity": 11.1, "electronic permittivity": 3.32, "refractive index": 1.82, "birefringence": 0.0475}, "details": {"static permittivity": "a mean over directions, with 9.74 along a, 12.3 across it in the plane of a and b, and 11.1 normal to that of the calculated C2/c cell", "electronic permittivity": "a mean over directions, with 3.3 along a, 3.4 across it in the plane of a and b, and 3.25 normal to that of the calculated C2/c cell", "refractive index": "a mean over directions, with 1.82 along a, 1.84 across it in the plane of a and b, and 1.8 normal to that of the calculated C2/c cell"}, "vCPU_hours": 0.71, "longest_run": "BLYP DFPT Γ-point phonons, permittivity and Born charges with their ground state (40 atoms, 24 k-points, further k-points of its own for the field's response): 2.6 min on 16 vCPUs (AMD EPYC)"}, {"method": "PBE", "program": "dft", "structure_from": "PBE", "calculation": "the dielectric response", "qualified_as": {"refractive index": "of the electrons alone, at long wavelengths", "birefringence": "of the electrons alone, at long wavelengths; in size"}, "caution": "Some of these results are doubtful; see the notes after them.", "values": {"static permittivity": 11.2, "electronic permittivity": 3.43, "refractive index": 1.85, "birefringence": 0.055}, "details": {"static permittivity": "a mean over directions, with 9.92 along a, 12.2 across it in the plane of a and b, and 11.4 normal to that of the calculated C2/c cell", "electronic permittivity": "a mean over directions, with 3.43 along a, 3.52 across it in the plane of a and b, and 3.33 normal to that of the calculated C2/c cell", "refractive index": "a mean over directions, with 1.85 along a, 1.88 across it in the plane of a and b, and 1.83 normal to that of the calculated C2/c cell"}, "vCPU_hours": 5.5, "longest_run": "PBE DFPT Γ-point phonons, permittivity and Born charges with their ground state (40 atoms, 18 k-points): 21 min on 16 vCPUs (AMD EPYC)"}, {"method": "PBEsol", "program": "dft", "structure_from": "PBEsol", "calculation": "the dielectric response", "qualified_as": {"refractive index": "of the electrons alone, at long wavelengths", "birefringence": "of the electrons alone, at long wavelengths; in size"}, "values": {"static permittivity": 10.4, "electronic permittivity": 3.58, "refractive index": 1.89, "birefringence": 0.0596}, "details": {"static permittivity": "a mean over directions, with 9.52 along a, 11 across it in the plane of a and b, and 10.6 normal to that of the calculated C2/c cell", "electronic permittivity": "a mean over directions, with 3.59 along a, 3.68 across it in the plane of a and b, and 3.47 normal to that of the calculated C2/c cell", "refractive index": "a mean over directions, with 1.89 along a, 1.92 across it in the plane of a and b, and 1.86 normal to that of the calculated C2/c cell"}, "vCPU_hours": 0.64, "longest_run": "PBEsol DFPT Γ-point phonons, permittivity and Born charges with their ground state (40 atoms, 18 k-points, further k-points of its own for the field's response): 2.4 min on 16 vCPUs (AMD EPYC)"}, {"method": "revPBE", "program": "dft", "structure_from": "revPBE", "calculation": "the dielectric response", "qualified_as": {"refractive index": "of the electrons alone, at long wavelengths", "birefringence": "of the electrons alone, at long wavelengths; in size"}, "caution": "Some of these results are doubtful; see the notes after them.", "values": {"static permittivity": 11.9, "electronic permittivity": 3.29, "refractive index": 1.82, "birefringence": 0.0416}, "details": {"static permittivity": "a mean over directions, with 10.4 along a, 12.8 across it in the plane of a and b, and 12.6 normal to that of the calculated C2/c cell", "electronic permittivity": "a mean over directions, with 3.28 along a, 3.37 across it in the plane of a and b, and 3.23 normal to that of the calculated C2/c cell", "refractive index": "a mean over directions, with 1.81 along a, 1.84 across it in the plane of a and b, and 1.8 normal to that of the calculated C2/c cell"}, "vCPU_hours": 0.74, "longest_run": "revPBE DFPT Γ-point phonons, permittivity and Born charges with their ground state (40 atoms, 24 k-points, further k-points of its own for the field's response): 2.8 min on 16 vCPUs (Intel Xeon)"}, {"method": "RPBE", "program": "dft", "structure_from": "RPBE", "calculation": "the dielectric response", "qualified_as": {"refractive index": "of the electrons alone, at long wavelengths", "birefringence": "of the electrons alone, at long wavelengths; in size"}, "caution": "Some of these results are doubtful; see the notes after them.", "values": {"static permittivity": 12.1, "electronic permittivity": 3.26, "refractive index": 1.81, "birefringence": 0.0392}, "details": {"static permittivity": "a mean over directions, with 10.6 along a, 12.7 across it in the plane of a and b, and 13 normal to that of the calculated C2/c cell", "electronic permittivity": "a mean over directions, with 3.25 along a, 3.34 across it in the plane of a and b, and 3.21 normal to that of the calculated C2/c cell", "refractive index": "a mean over directions, with 1.8 along a, 1.83 across it in the plane of a and b, and 1.79 normal to that of the calculated C2/c cell"}, "vCPU_hours": 0.92, "longest_run": "RPBE DFPT Γ-point phonons, permittivity and Born charges with their ground state (40 atoms, 24 k-points, further k-points of its own for the field's response): 3.4 min on 16 vCPUs (AMD EPYC)"}], "GGAs with dispersion forces": [{"method": "PBE+D3", "program": "dft", "structure_from": "PBE+D3", "calculation": "the dielectric response", "qualified_as": {"refractive index": "of the electrons alone, at long wavelengths", "birefringence": "of the electrons alone, at long wavelengths; in size"}, "values": {"static permittivity": 10.4, "electronic permittivity": 3.51, "refractive index": 1.87, "birefringence": 0.0575}, "details": {"static permittivity": "a mean over directions, with 9.57 along a, 11 across it in the plane of a and b, and 10.6 normal to that of the calculated C2/c cell", "electronic permittivity": "a mean over directions, with 3.52 along a, 3.61 across it in the plane of a and b, and 3.41 normal to that of the calculated C2/c cell", "refractive index": "a mean over directions, with 1.88 along a, 1.9 across it in the plane of a and b, and 1.85 normal to that of the calculated C2/c cell"}, "vCPU_hours": 4.5, "longest_run": "PBE+D3 DFPT Γ-point phonons, permittivity and Born charges with their ground state (40 atoms, 18 k-points): 17 min on 16 vCPUs (AMD EPYC)"}, {"method": "revPBE+D3", "program": "dft", "structure_from": "revPBE+D3", "calculation": "the dielectric response", "qualified_as": {"refractive index": "of the electrons alone, at long wavelengths", "birefringence": "of the electrons alone, at long wavelengths; in size"}, "values": {"static permittivity": 10.6, "electronic permittivity": 3.47, "refractive index": 1.86, "birefringence": 0.056}, "details": {"static permittivity": "a mean over directions, with 9.76 along a, 11.2 across it in the plane of a and b, and 10.8 normal to that of the calculated C2/c cell", "electronic permittivity": "a mean over directions, with 3.47 along a, 3.56 across it in the plane of a and b, and 3.37 normal to that of the calculated C2/c cell", "refractive index": "a mean over directions, with 1.86 along a, 1.89 across it in the plane of a and b, and 1.84 normal to that of the calculated C2/c cell"}, "vCPU_hours": 0.5, "longest_run": "revPBE+D3 DFPT Γ-point phonons, permittivity and Born charges with their ground state (40 atoms, 18 k-points, further k-points of its own for the field's response): 1.9 min on 16 vCPUs (AMD EPYC)"}], "meta-GGAs": [{"method": "r²SCAN", "program": "dft", "structure_from": "r²SCAN", "calculation": "the dielectric response", "qualified_as": {"refractive index": "of the electrons alone, at long wavelengths", "birefringence": "of the electrons alone, at long wavelengths; in size"}, "values": {"static permittivity": 9.73, "electronic permittivity": 3.32, "refractive index": 1.82, "birefringence": 0.0542}, "details": {"static permittivity": "a mean over directions, with 8.97 along a, 10.1 across it in the plane of a and b, and 10.1 normal to that of the calculated C2/c cell", "electronic permittivity": "a mean over directions, with 3.33 along a, 3.41 across it in the plane of a and b, and 3.22 normal to that of the calculated C2/c cell", "refractive index": "a mean over directions, with 1.83 along a, 1.85 across it in the plane of a and b, and 1.79 normal to that of the calculated C2/c cell"}, "vCPU_hours": 0.46, "longest_run": "r²SCAN DFPT Γ-point phonons, permittivity and Born charges with their ground state (40 atoms, 18 k-points, further k-points of its own for the field's response): 1.7 min on 16 vCPUs (AMD EPYC)"}, {"method": "r²SCAN", "program": "dft", "structure_from": "r²SCAN+rVV10", "calculation": "the dielectric response", "qualified_as": {"refractive index": "of the electrons alone, at long wavelengths", "birefringence": "of the electrons alone, at long wavelengths; in size"}, "values": {"electronic permittivity": 3.38, "refractive index": 1.84, "birefringence": 0.0571}, "details": {"electronic permittivity": "a mean over directions, with 3.4 along a, 3.47 across it in the plane of a and b, and 3.27 normal to that of the calculated C2/c cell", "refractive index": "a mean over directions, with 1.84 along a, 1.86 across it in the plane of a and b, and 1.81 normal to that of the calculated C2/c cell"}, "vCPU_hours": 1.9, "longest_run": "r²SCAN+rVV10 finite-difference Γ-point phonons with their ground state (40 atoms, 16 k-points): 6.3 min on 16 vCPUs (AMD EPYC)", "time_is_shared_with": ["r²SCAN+rVV10"]}, {"method": "r²SCAN", "program": "dft", "structure_from": "r²SCAN+D4", "calculation": "the dielectric response", "qualified_as": {"refractive index": "of the electrons alone, at long wavelengths", "birefringence": "of the electrons alone, at long wavelengths; in size"}, "values": {"electronic permittivity": 3.35, "refractive index": 1.83, "birefringence": 0.055}, "details": {"electronic permittivity": "a mean over directions, with 3.36 along a, 3.43 across it in the plane of a and b, and 3.24 normal to that of the calculated C2/c cell", "refractive index": "a mean over directions, with 1.83 along a, 1.85 across it in the plane of a and b, and 1.8 normal to that of the calculated C2/c cell"}, "vCPU_hours": 3.2, "longest_run": "r²SCAN+D4 finite-difference Γ-point phonons with their ground state (40 atoms, 18 k-points): 12 min on 16 vCPUs (AMD EPYC)", "time_is_shared_with": ["r²SCAN+D4"]}, {"method": "r²SCAN+D3", "program": "dft", "structure_from": "r²SCAN+D3", "calculation": "the dielectric response", "qualified_as": {"refractive index": "of the electrons alone, at long wavelengths", "birefringence": "of the electrons alone, at long wavelengths; in size"}, "values": {"static permittivity": 9.64, "electronic permittivity": 3.36, "refractive index": 1.83, "birefringence": 0.0558}, "details": {"static permittivity": "a mean over directions, with 8.91 along a, 9.95 across it in the plane of a and b, and 10.1 normal to that of the calculated C2/c cell", "electronic permittivity": "a mean over directions, with 3.38 along a, 3.45 across it in the plane of a and b, and 3.25 normal to that of the calculated C2/c cell", "refractive index": "a mean over directions, with 1.84 along a, 1.86 across it in the plane of a and b, and 1.8 normal to that of the calculated C2/c cell"}, "vCPU_hours": 0.77, "longest_run": "r²SCAN+D3 DFPT Γ-point phonons, permittivity and Born charges with their ground state (40 atoms, 18 k-points, further k-points of its own for the field's response): 2.9 min on 16 vCPUs (Intel Xeon)"}, {"method": "r²SCAN+D4", "program": "dft", "structure_from": "r²SCAN+D4", "calculation": "the dielectric response", "values": {"static permittivity": 9.63}, "details": {"static permittivity": "a mean over directions, with 8.91 along a, 9.98 across it in the plane of a and b, and 10 normal to that of the calculated C2/c cell"}, "vCPU_hours": 3.2, "longest_run": "r²SCAN+D4 finite-difference Γ-point phonons with their ground state (40 atoms, 18 k-points): 12 min on 16 vCPUs (AMD EPYC)", "time_is_shared_with": ["r²SCAN"]}, {"method": "r²SCAN+rVV10", "program": "dft", "structure_from": "r²SCAN+rVV10", "calculation": "the dielectric response", "values": {"static permittivity": 9.6}, "details": {"static permittivity": "a mean over directions, with 8.88 along a, 9.91 across it in the plane of a and b, and 10 normal to that of the calculated C2/c cell"}, "vCPU_hours": 1.9, "longest_run": "r²SCAN+rVV10 finite-difference Γ-point phonons with their ground state (40 atoms, 16 k-points): 6.3 min on 16 vCPUs (AMD EPYC)", "time_is_shared_with": ["r²SCAN"]}], "functionals with a Hubbard U": [{"method": "PBE+U", "program": "dft", "structure_from": "PBE+U", "calculation": "the dielectric response", "qualified_as": {"refractive index": "of the electrons alone, at long wavelengths", "birefringence": "of the electrons alone, at long wavelengths; in size"}, "caution": "Some of these results are doubtful; see the notes after them.", "values": {"static permittivity": 11.3, "electronic permittivity": 3.41, "refractive index": 1.85, "birefringence": 0.0516}, "details": {"static permittivity": "a mean over directions, with 9.99 along a, 12.4 across it in the plane of a and b, and 11.4 normal to that of the calculated C2/c cell", "electronic permittivity": "a mean over directions, with 3.42 along a, 3.5 across it in the plane of a and b, and 3.33 normal to that of the calculated C2/c cell", "refractive index": "a mean over directions, with 1.85 along a, 1.87 across it in the plane of a and b, and 1.82 normal to that of the calculated C2/c cell"}, "vCPU_hours": 9.3, "longest_run": "PBE+U DFPT Γ-point phonons, permittivity and Born charges with their ground state (40 atoms, 18 k-points): 35 min on 16 vCPUs (AMD EPYC)"}], "hybrid functionals": [{"method": "B3LYP", "program": "dft", "structure_from": "B3LYP", "calculation": "the dielectric response", "qualified_as": {"refractive index": "of the electrons alone, at long wavelengths", "birefringence": "of the electrons alone, at long wavelengths; in size"}, "caution": "Some of these results are doubtful; see the notes after them.", "values": {"static permittivity": 10.3, "electronic permittivity": 3.09, "refractive index": 1.76, "birefringence": 0.0419}, "details": {"static permittivity": "a mean over directions, with 9.13 along a, 11.3 across it in the plane of a and b, and 10.4 normal to that of the calculated C2/c cell", "electronic permittivity": "a mean over directions, with 3.08 along a, 3.15 across it in the plane of a and b, and 3.03 normal to that of the calculated C2/c cell", "refractive index": "a mean over directions, with 1.76 along a, 1.78 across it in the plane of a and b, and 1.74 normal to that of the calculated C2/c cell"}, "vCPU_hours": 66, "longest_run": "B3LYP DFPT Γ-point phonons with their ground state (40 atoms, 9 k-points): 1.8 h on 32 vCPUs (AMD EPYC)"}, {"method": "HSE06", "program": "dft", "structure_from": "HSE06", "calculation": "the dielectric response", "qualified_as": {"refractive index": "of the electrons alone, at long wavelengths", "birefringence": "of the electrons alone, at long wavelengths; in size"}, "values": {"static permittivity": 10.4, "electronic permittivity": 3.12, "refractive index": 1.77, "birefringence": 0.0423}, "details": {"static permittivity": "a mean over directions, with 9.23 along a, 11.2 across it in the plane of a and b, and 10.7 normal to that of the calculated C2/c cell", "electronic permittivity": "a mean over directions, with 3.12 along a, 3.18 across it in the plane of a and b, and 3.06 normal to that of the calculated C2/c cell", "refractive index": "a mean over directions, with 1.77 along a, 1.78 across it in the plane of a and b, and 1.75 normal to that of the calculated C2/c cell"}, "vCPU_hours": 21, "longest_run": "HSE06 DFPT Γ-point phonons with their ground state (40 atoms, 9 k-points): 29 min on 32 vCPUs (Intel Xeon)"}, {"method": "HSE06+D3", "program": "dft", "structure_from": "HSE06+D3", "calculation": "the dielectric response", "qualified_as": {"refractive index": "of the electrons alone, at long wavelengths", "birefringence": "of the electrons alone, at long wavelengths; in size"}, "values": {"static permittivity": 9.7, "electronic permittivity": 3.22, "refractive index": 1.79, "birefringence": 0.046}, "details": {"static permittivity": "a mean over directions, with 8.93 along a, 10.1 across it in the plane of a and b, and 10.1 normal to that of the calculated C2/c cell", "electronic permittivity": "a mean over directions, with 3.23 along a, 3.28 across it in the plane of a and b, and 3.13 normal to that of the calculated C2/c cell", "refractive index": "a mean over directions, with 1.8 along a, 1.81 across it in the plane of a and b, and 1.77 normal to that of the calculated C2/c cell"}, "vCPU_hours": 18, "longest_run": "HSE06+D3 DFPT Γ-point phonons with their ground state (40 atoms, 9 k-points): 22 min on 32 vCPUs (Intel Xeon)"}, {"method": "HSEsol", "program": "dft", "structure_from": "HSEsol", "calculation": "the dielectric response", "qualified_as": {"refractive index": "of the electrons alone, at long wavelengths", "birefringence": "of the electrons alone, at long wavelengths; in size"}, "values": {"static permittivity": 9.76, "electronic permittivity": 3.21, "refractive index": 1.79, "birefringence": 0.0456}, "details": {"static permittivity": "a mean over directions, with 8.87 along a, 10.3 across it in the plane of a and b, and 10.1 normal to that of the calculated C2/c cell", "electronic permittivity": "a mean over directions, with 3.22 along a, 3.28 across it in the plane of a and b, and 3.14 normal to that of the calculated C2/c cell", "refractive index": "a mean over directions, with 1.8 along a, 1.81 across it in the plane of a and b, and 1.77 normal to that of the calculated C2/c cell"}, "vCPU_hours": 82, "longest_run": "HSEsol DFPT Γ-point phonons with their ground state (40 atoms, 9 k-points): 2.3 h on 32 vCPUs (Intel Xeon)"}, {"method": "PBE0", "program": "dft", "structure_from": "PBE0", "calculation": "the dielectric response", "qualified_as": {"refractive index": "of the electrons alone, at long wavelengths", "birefringence": "of the electrons alone, at long wavelengths; in size"}, "values": {"static permittivity": 10.2, "electronic permittivity": 3.12, "refractive index": 1.77, "birefringence": 0.0424}, "details": {"static permittivity": "a mean over directions, with 9.14 along a, 11.1 across it in the plane of a and b, and 10.5 normal to that of the calculated C2/c cell", "electronic permittivity": "a mean over directions, with 3.12 along a, 3.18 across it in the plane of a and b, and 3.05 normal to that of the calculated C2/c cell", "refractive index": "a mean over directions, with 1.77 along a, 1.78 across it in the plane of a and b, and 1.75 normal to that of the calculated C2/c cell"}, "vCPU_hours": 66, "longest_run": "PBE0 DFPT Γ-point phonons with their ground state (40 atoms, 9 k-points): 1.9 h on 32 vCPUs (AMD EPYC)"}, {"method": "r²SCAN0", "program": "dft", "structure_from": "r²SCAN0", "calculation": "the dielectric response", "qualified_as": {"refractive index": "of the electrons alone, at long wavelengths", "birefringence": "of the electrons alone, at long wavelengths; in size"}, "values": {"static permittivity": 9.34, "electronic permittivity": 3.07, "refractive index": 1.75, "birefringence": 0.043}, "details": {"static permittivity": "a mean over directions, with 8.55 along a, 9.76 across it in the plane of a and b, and 9.71 normal to that of the calculated C2/c cell", "electronic permittivity": "a mean over directions, with 3.08 along a, 3.13 across it in the plane of a and b, and 3 normal to that of the calculated C2/c cell", "refractive index": "a mean over directions, with 1.76 along a, 1.77 across it in the plane of a and b, and 1.73 normal to that of the calculated C2/c cell"}, "vCPU_hours": 65, "longest_run": "r²SCAN0 DFPT Γ-point phonons with their ground state (40 atoms, 9 k-points): 1.8 h on 32 vCPUs (AMD EPYC)"}, {"method": "r²SCANh", "program": "dft", "structure_from": "r²SCANh", "calculation": "the dielectric response", "qualified_as": {"refractive index": "of the electrons alone, at long wavelengths", "birefringence": "of the electrons alone, at long wavelengths; in size"}, "values": {"static permittivity": 9.58, "electronic permittivity": 3.2, "refractive index": 1.79, "birefringence": 0.048}, "details": {"static permittivity": "a mean over directions, with 8.79 along a, 9.97 across it in the plane of a and b, and 9.98 normal to that of the calculated C2/c cell", "electronic permittivity": "a mean over directions, with 3.21 along a, 3.28 across it in the plane of a and b, and 3.12 normal to that of the calculated C2/c cell", "refractive index": "a mean over directions, with 1.79 along a, 1.81 across it in the plane of a and b, and 1.77 normal to that of the calculated C2/c cell"}, "vCPU_hours": 85, "longest_run": "r²SCANh DFPT Γ-point phonons with their ground state (40 atoms, 9 k-points): 2.5 h on 32 vCPUs (Intel Xeon)"}]}, "notes_on_the_results": {"notes_on_several_methods": [{"methods": ["BLYP", "PBE", "revPBE", "RPBE", "PBE+U", "B3LYP"], "note": "Its relaxation moved far from the starting structure, so its bonding may differ from the real crystal's."}]}}